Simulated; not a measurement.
{"formula": "Li3SbSe3", "space_group": "R3c", "property": "effective masses", "method": {"name": "r²SCAN without spin–orbit coupling or phonons, as the bare bands' conductivity masses, averaged over each edge's carriers at 300 K", "program": "The DFT code and BoltzTraP2 26.3.1", "known_error": "In our tests against HSE06 with spin–orbit coupling, r²SCAN's mean masses were 8% off for the electrons of 12 semiconductors and 13% off for the holes of nine, which were mostly too light."}, "notes": ["A carrier's mass is the harmonic mean over directions.", "The distance to the next band is the least at one k-point, among the states within 0.1 eV of the edge.", "Spin–orbit coupling on its heavy atoms can change the masses markedly.", "Coordinates of k are in the reciprocal axes of the conventional cell.", "The remaining notes are on the crystal's structure and ground state.", "The gap in r²SCAN is typically 20 to 30% too narrow, by our tests."], "caution": "The crystal's structure or ground state is in some doubt; see the notes after the results.", "structure": {"cell": {"a": 11.251, "c": 8.812}, "sites": [["Li", "18b", 0.0215, 0.3987, 0], ["Sb", "6a", 0, 0, 0.4504], ["Se", "18b", 0.0955, 0.5486, 0.2481]], "relaxed_in": "r²SCAN", "starting_structure": "a calculated one, made by putting other elements into a structure from the Materials Project or the Crystallography Open Database and relaxing it with the learned potential PET-OMat"}, "values": {"electron_mass_mₑ": 0.59, "electron_masses_by_direction_mₑ": {"in the ab plane": 0.51, "along c": 0.83}, "electron_density_of_states_mass_mₑ": 1.5, "effective_density_of_conduction_states_at_300_K_per_cm3": 4.6e+19, "conduction_bottom_at": "near k = (0, 0, 0.73)", "distance_to_the_next_conduction_band_eV": 0.16, "hole_mass_mₑ": 1.5, "hole_masses_by_direction_mₑ": {"in the ab plane": 1.6, "along c": 1.2}, "hole_density_of_states_mass_mₑ": 5.1, "effective_density_of_valence_states_at_300_K_per_cm3": 2.9e+20, "valence_top_at": "near k = (0, 0.26, 0.48)", "distance_to_the_next_valence_band_eV": 0.07}, "ground_state": {"method": "r²SCAN", "program": "dft", "energy_above_hull_meV_per_atom": 13, "magnetic_order": "none"}, "notes_on_the_results": {"notes": ["The remaining notes are on the crystal's structure and ground state.", "Another structure of this formula, one built by analogy with a form of Li₃SbS₃, in space group Pna2_1, lies 11 meV per atom below the crystal."]}, "run_times": {"this_property": ["r²SCAN single point with band energies, 2 runs (14 atoms, 28 k-points): 7 s (bands at 2 k-points) and 11 s (bands at 29 k-points) on 4 vCPUs (AMD EPYC).", "r²SCAN single point with band energies, 5 runs (14 atoms, 28 k-points): from 21 s (bands at 126 k-points) to 61 s (bands at 320 k-points) on 16 vCPUs (Intel Xeon), summing to 3.1 min.", "BoltzTraP2, band interpolation and Boltzmann transport (14 atoms, 6 bands, 542 irreducible k-points): 12 s on 4 vCPUs (Intel Xeon).", "Together these used 52 vCPU-minutes."]}}